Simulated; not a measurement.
{"formula": "Bi3AsTe6", "space_group": "R3m", "property": "point defect", "of": {"defect": "Te vacancy", "site": ["Te", "3a", 0, 0, 0.6952]}, "method": {"name": "DD-RSH-CAM supercell at one k-point, with the atoms held where r²SCAN+rVV10 left them after a search in PBEsol, and corrected for its size", "program": "VASP 6.6.1, with our DFT code for the band gap and the permittivities, and pydefect 0.10.1 for the correction", "known_error": "Seven anion vacancies' levels were 0.2 eV from measured ones on average."}, "notes": ["Those differ slightly, which adds to the error of any difference between the runs, and can by itself fail a check.", "VASP then ran DD-RSH-CAM on two of the defect's structures and on the perfect cell, with the atoms held. Those are the states that were stable in r²SCAN or might become so, and the hybrid hasn't tested any other charge. The valence-band top is the perfect cell's highest level, moved by r²SCAN's step from its k-point to the true top, and the gap of 0.5 eV is DD-RSH-CAM's by our DFT code. Spin–orbit coupling is left out, and may narrow that gap by up to about 1 eV. DD-RSH-CAM's share of exact exchange falls from 100% at short range to 3% at long range, which is the inverse of the crystal's electronic permittivity, and is half way between at 0.4 Å.", "The remaining notes are on the crystal's structure and ground state.", "Without spin–orbit coupling, the gap in r²SCAN+rVV10 of a compound of Pb, Bi or Po can be far wider than the real one, as it is in PbTe and Bi₂Te₃.", "With spin–orbit coupling a gap in r²SCAN+rVV10 is usually too narrow, so it needn't be nearer the real one than the gap without."], "caution": "Some of these results are doubtful; see the notes after them.", "structure": {"cell": {"a": 4.304, "c": 62.139}, "sites": [["Bi", "3a", 0, 0, 0], ["Bi", "3a", 0, 0, 0.1056], ["Bi", "3a", 0, 0, 0.506], ["As", "3a", 0, 0, 0.6049], ["Te", "3a", 0, 0, 0.2009], ["Te", "3a", 0, 0, 0.2998], ["Te", "3a", 0, 0, 0.4107], ["Te", "3a", 0, 0, 0.6952], ["Te", "3a", 0, 0, 0.8058], ["Te", "3a", 0, 0, 0.9148]], "relaxed_in": "r²SCAN+rVV10", "starting_structure": "a calculated one, made by putting other elements into a structure from the Materials Project or the Crystallography Open Database and relaxing it with the learned potential PET-OMat"}, "values": {"host_band_gap_eV": 0.51, "stable_charges": [2, 0], "further_charges_may_be_stable": true, "transition_levels": [{"charges": "+2/0", "above_valence_band_eV": 0.44, "below_conduction_band_eV": 0.07}]}, "ground_state": {"method": "r²SCAN+rVV10", "program": "our DFT code", "energy_above_hull_meV_per_atom": 21, "magnetic_order": "none"}, "notes_on_the_results": {"notes": ["Charges from +4 to 0 were calculated, in a supercell of 70 atoms whose images lie 11.4 Å apart. There, at one mean-value k-point, away from Γ, VASP relaxed 16 defect structures with PBEsol, and then, with r²SCAN+rVV10, the best at each charge that the defect held. A relaxation stops, often at its first step in the second functional, once it is predicted to gain under 4 meV more in the first or 8 meV in the second, and that gain is counted. One that runs out of steps may have up to 50 meV left. The size correction (after Kumagai and Oba) uses a static permittivity taken as 24 to over 200 by axis. In our DFT code's perturbation theory with r²SCAN a polar vibration is too near zero in frequency to fix the permittivity, and that vibration is taken as real and very soft. That functional gives this crystal a direct gap of only 0.48 eV, so the permittivity is a rough one, from a coarse k-mesh that avoids the points of high symmetry. Of three sites it is on the one that is lowest at a charge of +2, by 0.31 and 0.37 eV in PBEsol. Its other charges were started only there, and on another site its levels may differ. Of the six sites that Te has, only three were calculated.", "As the Fermi level rises through the gap, the defect's charge goes from +2 to 0. (+2/0) lies 0.44 eV above the valence-band top and 0.07 eV below the conduction-band bottom. It takes more than one electron at once, but there the charge +1 lies 0.07 eV higher by a hydrogen-like estimate, so near that a negative U isn't shown. No negative state was found to be stable in the gap.", "Counting from the valence-band top, the study from r²SCAN+rVV10's energies, in HSE06's gap of 0.6 eV, has (+2/0) at 0.49 eV. That puts (+2/0) 0.16 eV below HSE06's conduction-band bottom.", "At a charge of +2, its 3 nearest Bi (at first 3.05 Å away) move about 0.15 Å outwards. At a charge of 0, its 3 nearest Bi (at first 3.05 Å away) move by up to 0.1 Å outwards and 0.2 Å inwards.", "No run was made at a negative charge, since the search stops where PBEsol shows no level of the defect's own for more electrons, so such a state isn't ruled out."]}, "run_times": {"this_property": ["Our DFT code, r²SCAN DFPT permittivity and Born charges with their ground state (10 atoms, 169 k-points, further k-points of its own for the field's response): 2.0 min on 16 vCPUs (AMD EPYC).", "Our DFT code, RPA@r²SCAN dielectric matrix at one q-point with its ground state (10 atoms, 4 k-points, 1,386 empty bands, 150 eV screening cutoff): 37 s on 16 vCPUs (AMD EPYC).", "Our DFT code, DD-RSH-CAM single point (10 atoms, 49 k-points): 93 s on 16 vCPUs (AMD EPYC).", "Our DFT code, DD-RSH-CAM's screened stand-in single point with band energies (10 atoms, 49 k-points, bands at 3 k-points): 2.4 min on 16 vCPUs (AMD EPYC).", "Our DFT code, r²SCAN single point, 2 runs (10 atoms): 11 s (49 k-points) and 21 s (169 k-points) on 4 vCPUs (AMD EPYC).", "Our DFT code, r²SCAN single point with band energies, 3 runs (10 atoms): from 10 s (64 k-points, bands at 4 k-points) to 36 s (100 k-points, bands at 48 k-points) on 4 vCPUs, summing to 61 s.", "Our DFT code, HSE06 single point with band energies (10 atoms, 49 k-points, bands at 3 k-points): 2.0 min on 16 vCPUs (AMD EPYC).", "Our DFT code, r²SCAN DFPT permittivity and Born charges with their ground state (10 atoms, 25 k-points): 97 s on 16 vCPUs (AMD EPYC).", "Our DFT code, r²SCAN DFPT Γ-point phonons with their ground state (10 atoms, 25 k-points): 98 s on one H100 GPU.", "pydefect, finite-size charge corrections, 15 runs: 2 to 4 s each on 4 vCPUs, summing to 39 s.", "Its runs, timed or not, include those on the perfect crystal, and the semilocal search for the defect's structures."]}}